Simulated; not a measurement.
{"formula": "RbY(TeO3)2", "space_group": "Pnma", "property": "relaxed structure and ground state", "method": {"name": "vdW-DF2", "program": "VASP 6.6.1", "in_general": "The crystal is relaxed with density functional theory in VASP, a plane-wave PAW code, using vdW-DF2, a nonlocal van der Waals functional, with spin. DFT starts from a learned potential's guess (PET-MAD or PET-OMat) where that lies near the starting structure, and from the starting structure too where the guess goes far. A few collinear magnetic orders are tried wherever a moment survives, and the relaxation keeps the starting symmetry unless such an order lowers it. All this is at 0 K, for perfectly ordered crystals, without zero-point energy, spin–orbit coupling or a Hubbard U. VASP gives the energies, forces and stresses, and our own optimiser moves the atoms and the cell, with the stress corrected for the finite cutoff."}, "structure": {"cell": {"a": 14.064, "b": 6.199, "c": 8.94}, "sites": [["Rb", "4c", 0.1305, 0.25, 0.002], ["Y", "4c", 0.4048, 0.25, 0.7865], ["Te", "4c", 0.1964, 0.25, 0.4986], ["Te", "4c", 0.4225, 0.25, 0.2177], ["O", "4c", 0.328, 0.25, 0.5571], ["O", "4c", 0.4717, 0.25, 0.0187], ["O", "8d", 0.0067, 0.5127, 0.7975], ["O", "8d", 0.2028, 0.0123, 0.3625]], "relaxed_in": "vdW-DF2", "starting_structure": "a measured one from the Crystallography Open Database", "before_relaxation": {"space_group": "Pnma", "cell": {"a": 13.728, "b": 6.041, "c": 8.632}, "sites": [["Rb", "4c", 0.1349, 0.25, 0.0065], ["Y", "4c", 0.4079, 0.25, 0.7876], ["Te", "4c", 0.1952, 0.25, 0.5048], ["Te", "4c", 0.4224, 0.25, 0.2177], ["O", "4c", 0.3275, 0.25, 0.5574], ["O", "4c", 0.4779, 0.25, 0.0215], ["O", "8d", 0.0092, 0.5141, 0.8013], ["O", "8d", 0.1981, 0.0138, 0.3682]]}}, "values": {"volume_Å3_per_atom": 19.49, "density_g_per_cm3": 4.48, "formation_energy_eV_per_atom": -2.11, "band_gap_eV": 3.13, "least_direct_gap_eV": 3.13, "magnetic_order": "none"}, "measured": ["Measured at 298 K: a = 13.728 Å, b = 6.041 Å and c = 8.632 Å (Kim et al., Inorganic Chemistry, 2014; COD 4341955). The relaxed volume is 8.9% larger. In the measured cell, the relaxed fractional coordinates put every atom within 0.09 Å of its measured place."], "notes_on_the_results": {"notes": ["Relaxed RbY(TeO₃)₂: space group Pnma, 40 atoms in the primitive cell, 19.49 Å³ per atom, 4.48 g/cm³", "Neighbours: Rb has 10 O (8 at 3.00 to 3.19 and 2 at 3.69 Å) [1 more O at 4.29 Å]. Y has 6 O (1 at 2.28, 2 at 2.30 and 3 at 2.32 Å) [YO₆ octahedron]. Te1 and Te2 have 3 O at 1.91 to 1.92 Å [TeO₃ trigonal pyramid]. O1 and O3 have 1 Te at 1.91 to 1.92 Å, 1 Y at 2.30 to 2.32 Å and 2 Rb at 3.00 to 3.19 Å. O2 has 1 Te at 1.91 Å and 1 Y at 2.28 Å. O4 has 1 Te at 1.91 Å, 1 Y at 2.32 Å and 2 Rb at 3.11 and 3.69 Å. The shortest Rb–Te distance is 3.85 Å.", "Formation energy: −2.110 eV per atom, from bcc Rb (space group Im-3m), hcp Y (space group P6_3/mmc), trigonal Te (space group P3_121) and O₂ molecules.", "Magnetism: no moments survive from a start with parallel spins.", "Band gap (vdW-DF2): 3.13 eV, direct, at Γ."]}, "run_times": {"this_calculation": ["The learned potential PET-MAD, first guess at the structure, which DFT may not use (40 atoms): 11 s on 4 vCPUs (Intel Xeon).", "VASP, vdW-DF2 single point, 2 runs (40 atoms): 11 min (36 k-points) and 18 min (8 k-points, spin-polarised, light settings) on 32 vCPUs (AMD EPYC).", "The learned potential PET-OMat, finite-difference Hessian to precondition DFT's relaxation (40 atoms): 9 s on 4 vCPUs (AMD EPYC).", "VASP, vdW-DF2 relaxation (40 atoms, 8 k-points, 6 steps): 35 min on 32 vCPUs (AMD EPYC).", "VASP, vdW-DF2 single point with band energies (40 atoms, 12 k-points, bands at 87 k-points): 35 min on 32 vCPUs (AMD EPYC).", "Together these used 53 vCPU-hours."]}}